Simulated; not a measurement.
{"formula": "AlMo4S8", "space_group": "R3m", "property": "electric field gradients and quadrupole couplings", "method": {"name": "r²SCAN", "program": "dft", "known_error": "In our tests on 74 crystals, none a known magnet or with a U, 83 quadrupole couplings lay typically 10% from the measured ones, but small ones can be far off, and in four salts with nearly degenerate d orbitals Fe's Mössbauer splittings were mostly 1.6 to 3 times too large."}, "notes": ["The gradients are for atoms at rest. Vzz is the tensor's principal value of largest size. A coupling is the size of eQVzz/h, for the isotope's tabulated quadrupole moment Q (Stone, IAEA, INDC(NDS)-0833, 2021). A site's number counts its element's sites in the structure's order.", "The gradients are those of the magnetic state, whose order, uneven filling of the orbitals or slight distortion can give a site a gradient or an asymmetry that the structure's symmetry forbids. Where it makes a site's atoms differ, the largest is given. An NQR line leaves out the hyperfine field of that order, which would split it.", "The remaining notes are on the crystal's structure and ground state.", "r²SCAN can choose the wrong magnetic order, or give one to a crystal that really has none."], "caution": "The crystal's structure or ground state is in some doubt; see the notes after the results.", "structure": {"cell": {"a": 6.96, "c": 16.756}, "sites": [["Al", "3a", 0, 0, 0], ["Mo", "3a", 0, 0, 0.403], ["Mo", "9b", 0.1959, 0.8041, 0.2011], ["S", "3a", 0, 0, 0.1354], ["S", "3a", 0, 0, 0.6322], ["S", "9b", 0.179, 0.821, 0.9575], ["S", "9b", 0.1793, 0.8207, 0.4582]], "relaxed_in": "r²SCAN", "starting_structure": "a measured one from the Crystallography Open Database"}, "values": {"sites": {"Al": {"Vzz_1e21_V_per_m2": 0.23, "asymmetry": 0.0, "Vzz_axis": "along c (towards a neighbouring S)", "isotope": "27Al", "quadrupole_coupling_size_MHz": 0.812, "highest_NQR_line_MHz": 0.244}, "Mo1": {"Vzz_1e21_V_per_m2": 3.34, "asymmetry": 0.0, "isotope": "95Mo", "quadrupole_coupling_size_MHz": 1.78, "highest_NQR_line_MHz": 0.534}, "Mo2": {"Vzz_1e21_V_per_m2": 1.79, "asymmetry": 0.59, "isotope": "95Mo", "quadrupole_coupling_size_MHz": 0.953, "highest_NQR_line_MHz": 0.27}, "S1": {"Vzz_1e21_V_per_m2": 2.47, "asymmetry": 0.0, "isotope": "33S", "quadrupole_coupling_size_MHz": 4.14, "highest_NQR_line_MHz": 2.07}, "S2": {"Vzz_1e21_V_per_m2": -3.73, "asymmetry": 0.0, "isotope": "33S", "quadrupole_coupling_size_MHz": 6.26, "highest_NQR_line_MHz": 3.13}, "S3": {"Vzz_1e21_V_per_m2": 2.49, "asymmetry": 0.08, "isotope": "33S", "quadrupole_coupling_size_MHz": 4.17, "highest_NQR_line_MHz": 2.09}, "S4": {"Vzz_1e21_V_per_m2": -4.98, "asymmetry": 0.05, "isotope": "33S", "quadrupole_coupling_size_MHz": 8.35, "highest_NQR_line_MHz": 4.18}}}, "ground_state": {"method": "r²SCAN", "program": "dft", "energy_above_hull_meV_per_atom": 0, "magnetic_order": "ferromagnetic", "kind_of_order_is_decided_in_this_method": false}, "notes_on_the_results": {"notes": ["By Löwdin's projections, Al's p orbital along the axis of Vzz holds 0.53 electrons, and the two across it 0.53 each on average. These counts move charge from anions to cations, so they compare only between sites with like neighbours, and to about 0.03 electron. In our tests an imbalance of under 0.2 electron followed the gradient poorly.", "The remaining notes are on the crystal's structure and ground state.", "The magnetic order is undecided, since the lowest states are too close to rank with confidence.", "The gap depends on the order: in r²SCAN and on the same k-points, another state, with opposed spins and no net moment, has a gap that is 0.11 eV wider.", "In r²SCAN, a gap as narrow as this crystal's is often half the real one, or less."]}, "run_times": {"this_property": ["r²SCAN single point with electric field gradients (13 atoms, 6×6×6 k-mesh, spin-polarised): 35 s on 4 vCPUs (AMD EPYC).", "r²SCAN single point (13 atoms, 6×6×6 k-mesh, spin-polarised): 41 s on 4 vCPUs (AMD EPYC).", "Together these used 5.1 vCPU-minutes."]}}